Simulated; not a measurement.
{"material": "amorphous SiO₂/largely crystalline HfO₂ with an oxide layer of 75% Sc and 25% Mg", "family": "dipole layers between amorphous silica and largely crystalline hafnia", "design": {"dopant": "Mg", "codopant": "Sc", "share": 75}, "added_cations_1e14_per_cm2": {"Mg": 1.81, "Sc": 5.44}, "method": "Learned potentials made this structure. NEP89 quenched the two films, and PET-MAD relaxed them, and then, with every mass set to 25 u, melted the middle of the stack at 5000 K, held it at 3200 K for 4.5 ps, cooled it to 1400 K in 9 ps and then to 100 K, and relaxed it. r²SCAN at 500 eV (PAW, Γ point, dipole correction) then relaxed it for up to 12 steps, towards 0.12 eV/Å. Atoms tagged 0 stayed where the potentials put them, and those tagged 2 moved as one body. The undoped stacks' and crystalline oxides' values were calculated beforehand in the DFT code, with the same PAW files. A threshold shift is the vacuum step of a blank, which is the same stack with a layer of HfO₂, less this stack's.", "check_against_measurements": "This method missed its check: for six elements, differences between mean shifts were 0.32 V off, where 0.25 was allowed and predicting no change gives 0.44. That supports a large change's direction, and not its size. The other quantities are unchecked. Measured with Sc alone, in other stacks: −0.05 V for a whole film of its oxide, with fixed charge taken out (Adachi et al., ECS Transactions 11(4), 157, 2007).", "limits": "There is no silicon channel, gate metal or fixed charge, and the layer was put at the interface by hand. The potentials have no explicit long-range electrostatics. PET-MAD's energies favour large dipoles more than r²SCAN's do, so it probably exaggerates differences between layers. The slab's free faces can set its gap. The melt's height is fixed by an assumed volume for each oxide, which the added thickness mostly repeats.", "note": "This is one small glass. Its step scatters from glass to glass by 0.6 to 1.2 V, depending on the layer, so only the mean of many is a prediction. A state's shares are as the DFT code divides it among the atoms, and another division would give other shares.", "zero_of_the_shifts": "The blank only adds HfO₂ to HfO₂, which should shift nothing, yet its vacuum step lies 0.26 ± 0.05 V from that of the stack with no layer, for an unknown cause. So the zero of these shifts is unsure by about that much, and those from the blank were mostly more negative than the measured ones. This layer's mean shift is negative from the blank and positive from the stack with no layer, so the calculation doesn't show which way it moves a threshold.", "threshold_shift_of_all_cells_V": {"mean": -0.183, "standard_error": 0.07, "cells": 128, "mean_from_the_stack_with_no_layer": 0.082}, "r2SCAN": {"vacuum_step_hafnia_less_silica_eV": -1.031, "slab_gap_eV": 4.153, "highest_filled_state_shares": {"Si": 0.0, "O": 0.95, "Hf": 0.05, "Mg": 0.0, "Sc": 0.0}, "lowest_empty_state_shares": {"Si": 0.02, "O": 0.26, "Hf": 0.12, "Mg": 0.0, "Sc": 0.61}, "threshold_shift_V": -0.801, "largest_force_left_eV_per_angstrom": 0.065, "dopants": {"Mg": {"effective_coordination_number": 4.08, "oxygen_bond_angstrom": 1.988, "share_of_its_oxygens_on_Si": 1.0, "share_of_its_oxygens_on_Hf": 0.0}, "Sc": {"effective_coordination_number": 4.4, "oxygen_bond_angstrom": 2.045, "share_of_its_oxygens_on_Si": 0.52, "share_of_its_oxygens_on_Hf": 0.67}}, "Si_O_Si_bridges": 38, "oxygens_on_one_Si": 20, "O_O_bonds": 0}, "structure_from_the_learned_potentials": {"cell_angstrom": [10.5, 10.5, 29.0], "elements": "Si O O O O Si O Si O O O O O O O O Si O O O O Si Si O Si Si Si Si O O O O O O O O O Si O O O Si Si O O O Si O Si Si Si Si O O Si O O O O O O O Si Si O O Si Si O Si O O Hf O O O Hf O O Hf O Hf Hf Hf O O O Hf Hf Hf O O O O O O O O O O O Hf O Hf Hf O O O Hf Hf O Hf O Hf O O O O O Hf Hf O O O O O Hf O O O O Hf Hf O Hf O O O O O O O Hf Hf Mg O O O Sc Sc O Mg O Sc O O O O Sc O O Sc Sc", "tags": "1111100110011010000000000111011101111111110010011001101101101011000000012121111111212112121212121221222211211111112122222122211122122111222212221111111111111111111", "positions_angstrom": [[1.78, 7.614, 13.385], [5.454, 4.872, 11.712], [2.164, 8.756, 12.23], [1.689, 6.167, 12.584], [4.01, 10.274, 10.679], [8.188, 0.898, 7.02], [1.486, 5.811, 5.371], [4.235, 6.616, 14.984], [2.002, 3.595, 11.871], [5.612, 6.841, 7.368], [10.018, 4.666, 8.631], [7.472, 3.432, 10.554], [10.192, 4.795, 11.487], [2.063, 1.444, 7.991], [8.748, 9.232, 10.55], [3.98, 1.221, 6.043], [5.26, 0.381, 6.613], [0.76, 6.857, 7.687], [5.217, 0.581, 8.214], [10.128, 4.132, 6.124], [8.543, 2.496, 7.347], [6.962, 6.324, 8.166], [1.515, 7.2, 6.28], [6.756, 0.891, 6.208], [4.861, 9.972, 9.322], [1.334, 5.042, 11.501], [2.599, 10.094, 11.464], [9.571, 0.913, 13.409], [9.312, 0.175, 6.046], [3.338, 10.05, 16.21], [7.813, 5.876, 11.545], [5.61, 0.097, 14.925], [3.102, 7.544, 6.494], [9.827, 7.412, 11.994], [5.642, 7.329, 15.121], [0.635, 7.869, 14.487], [6.258, 9.439, 9.924], [0.449, 2.192, 15.709], [1.526, 10.429, 10.264], [0.062, 1.81, 9.607], [6.338, 5.568, 9.422], [5.501, 4.28, 13.18], [1.259, 4.335, 6.085], [4.125, 8.691, 8.629], [1.617, 5.561, 9.975], [7.865, 5.227, 7.301], [2.407, 1.551, 6.361], [7.643, 8.591, 12.985], [9.238, 5.923, 12.281], [0.943, 5.465, 8.508], [9.067, 4.085, 7.38], [7.726, 9.169, 9.328], [10.49, 0.944, 14.75], [0.387, 9.993, 7.91], [8.961, 8.793, 12.096], [1.817, 2.816, 15.054], [1.448, 0.438, 5.665], [9.948, 2.046, 12.323], [3.608, 7.945, 18.118], [7.754, 7.709, 8.599], [2.43, 0.896, 12.444], [8.077, 10.421, 8.365], [6.819, 4.849, 10.774], [4.623, 0.509, 16.23], [0.643, 8.482, 5.728], [5.111, 9.277, 6.289], [0.287, 9.986, 6.287], [4.492, 8.036, 7.172], [2.027, 2.975, 5.627], [0.948, 0.635, 8.912], [1.867, 4.512, 7.588], [4.485, 2.124, 15.813], [8.492, 9.737, 22.09], [6.407, 7.945, 17.968], [4.611, 9.73, 23.576], [8.727, 2.804, 19.946], [7.61, 2.829, 18.148], [6.982, 2.929, 16.151], [5.669, 0.374, 17.508], [2.336, 6.229, 18.13], [8.182, 9.254, 16.047], [5.048, 7.992, 19.531], [0.657, 0.975, 23.187], [2.455, 9.572, 18.002], [7.377, 0.988, 21.807], [0.816, 1.66, 17.221], [8.804, 6.234, 19.933], [5.909, 0.983, 23.201], [7.571, 9.656, 18.144], [3.249, 6.221, 22.096], [3.535, 9.683, 19.916], [1.802, 9.723, 23.615], [8.989, 8.033, 18.061], [4.611, 6.224, 23.578], [3.513, 6.067, 19.85], [1.804, 6.22, 23.615], [3.238, 1.032, 18.212], [7.056, 6.236, 23.629], [1.806, 2.722, 23.614], [0.742, 2.718, 19.766], [4.661, 4.48, 21.613], [0.659, 7.973, 23.192], [4.657, 0.978, 21.615], [0.658, 4.473, 23.191], [2.132, 2.752, 18.392], [9.756, 3.252, 15.721], [4.614, 2.732, 23.57], [6.088, 6.204, 19.793], [7.61, 6.299, 18.239], [10.314, 8.116, 19.52], [3.65, 4.141, 17.978], [4.8, 0.901, 19.505], [5.996, 2.625, 19.325], [10.192, 4.547, 19.501], [9.904, 0.987, 21.603], [3.54, 2.75, 20.036], [9.909, 7.982, 21.608], [4.662, 7.972, 21.618], [9.862, 9.736, 23.561], [5.908, 4.483, 23.203], [8.494, 6.236, 22.096], [1.102, 7.88, 17.53], [7.379, 7.984, 21.81], [7.057, 2.734, 23.623], [7.054, 9.734, 23.62], [1.136, 4.546, 17.948], [4.945, 4.49, 19.554], [6.114, 9.785, 19.709], [2.13, 0.973, 21.799], [9.863, 6.231, 23.569], [8.459, 1.021, 18.011], [8.492, 2.737, 22.092], [3.247, 9.724, 22.098], [6.172, 4.742, 17.753], [6.436, 1.964, 14.514], [8.764, 4.48, 18.035], [9.906, 4.485, 21.607], [2.135, 7.972, 21.806], [7.379, 4.49, 21.812], [2.131, 4.472, 21.801], [0.851, 6.355, 19.645], [9.865, 2.733, 23.563], [5.91, 7.98, 23.205], [3.247, 2.724, 22.093], [9.27, 2.964, 10.673], [3.595, 5.956, 16.326], [0.804, 9.892, 19.209], [9.268, 5.567, 13.814], [9.752, 7.876, 16.02], [8.47, 4.604, 15.28], [4.904, 2.738, 13.233], [1.08, 1.839, 11.327], [4.565, 5.062, 14.288], [2.856, 2.544, 13.48], [8.424, 6.362, 16.268], [3.22, 7.477, 14.13], [9.871, 9.962, 12.747], [7.989, 1.071, 13.784], [6.785, 8.874, 14.702], [6.936, 3.987, 13.856], [8.794, 9.711, 19.927], [4.808, 4.141, 16.394], [9.962, 1.033, 19.514]]}, "structure_after_r2SCAN": {"cell_angstrom": [10.5, 10.5, 29.0], "elements": "Si O O O O Si O Si O O O O O O O O Si O O O O Si Si O Si Si Si Si O O O O O O O O O Si O O O Si Si O O O Si O Si Si Si Si O O Si O O O O O O O Si Si O O Si Si O Si O O Hf O O O Hf O O Hf O Hf Hf Hf O O O Hf Hf Hf O O O O O O O O O O O Hf O Hf Hf O O O Hf Hf O Hf O Hf O O O O O Hf Hf O O O O O Hf O O O O Hf Hf O Hf O O O O O O O Hf Hf Mg O O O Sc Sc O Mg O Sc O O O O Sc O O Sc Sc", "tags": "1111100110011010000000000111011101111111110010011001101101101011000000012121111111212112121212121221222211211111112122222122211122122111222212221111111111111111111", "positions_angstrom": [[1.98, 7.578, 13.343], [5.608, 4.859, 11.722], [2.319, 8.734, 12.201], [1.86, 6.143, 12.542], [4.048, 10.324, 10.668], [8.188, 0.898, 7.02], [1.486, 5.811, 5.371], [4.428, 6.498, 14.899], [2.18, 3.609, 11.788], [5.612, 6.841, 7.368], [10.018, 4.666, 8.631], [7.562, 3.419, 10.528], [10.334, 4.768, 11.47], [2.063, 1.444, 7.991], [8.788, 9.246, 10.529], [3.98, 1.221, 6.043], [5.26, 0.381, 6.613], [0.76, 6.857, 7.687], [5.217, 0.581, 8.214], [10.128, 4.132, 6.124], [8.543, 2.496, 7.347], [6.962, 6.324, 8.166], [1.515, 7.2, 6.28], [6.756, 0.891, 6.208], [4.861, 9.972, 9.322], [1.469, 5.041, 11.456], [2.65, 10.104, 11.456], [9.809, 0.88, 13.373], [9.312, 0.175, 6.046], [3.641, 9.965, 16.168], [7.966, 5.876, 11.446], [5.891, 0.005, 14.894], [3.102, 7.544, 6.494], [9.998, 7.402, 11.868], [5.876, 7.138, 14.991], [0.833, 7.839, 14.426], [6.263, 9.427, 9.918], [0.741, 2.151, 15.646], [1.57, 10.442, 10.258], [0.088, 1.818, 9.602], [6.367, 5.551, 9.42], [5.677, 4.186, 13.148], [1.259, 4.335, 6.085], [4.125, 8.691, 8.629], [1.682, 5.589, 9.936], [7.865, 5.227, 7.301], [2.407, 1.551, 6.361], [7.884, 8.535, 12.994], [9.38, 5.934, 12.204], [0.943, 5.465, 8.508], [9.067, 4.085, 7.38], [7.736, 9.167, 9.33], [10.746, 0.902, 14.701], [0.387, 9.993, 7.91], [9.144, 8.785, 12.039], [2.097, 2.788, 14.98], [1.448, 0.438, 5.665], [10.142, 2.056, 12.321], [3.966, 7.856, 18.074], [7.754, 7.709, 8.599], [2.513, 0.908, 12.428], [8.077, 10.421, 8.365], [6.93, 4.846, 10.742], [4.92, 0.434, 16.204], [0.643, 8.482, 5.728], [5.111, 9.277, 6.289], [0.287, 9.986, 6.287], [4.492, 8.036, 7.172], [2.027, 2.975, 5.627], [0.948, 0.635, 8.912], [1.867, 4.512, 7.588], [4.805, 2.051, 15.797], [8.893, 9.653, 22.036], [6.754, 7.864, 17.914], [5.012, 9.646, 23.523], [9.103, 2.72, 19.883], [7.988, 2.742, 18.077], [7.323, 2.824, 16.099], [5.993, 0.276, 17.46], [2.671, 6.166, 18.101], [8.438, 9.162, 16.002], [5.414, 7.913, 19.478], [1.058, 0.892, 23.134], [2.808, 9.483, 17.974], [7.778, 0.904, 21.753], [1.15, 1.618, 17.144], [9.186, 6.17, 19.88], [6.31, 0.899, 23.147], [7.915, 9.579, 18.098], [3.65, 6.137, 22.042], [3.913, 9.603, 19.859], [2.204, 9.639, 23.561], [9.328, 7.958, 18.004], [5.013, 6.141, 23.524], [3.89, 5.976, 19.794], [2.205, 6.136, 23.561], [3.597, 0.948, 18.16], [7.458, 6.153, 23.575], [2.208, 2.638, 23.56], [1.117, 2.625, 19.718], [5.063, 4.397, 21.559], [1.061, 7.89, 23.138], [5.059, 0.894, 21.562], [1.06, 4.389, 23.137], [2.488, 2.667, 18.333], [10.065, 3.234, 15.652], [5.016, 2.649, 23.516], [6.462, 6.119, 19.751], [7.959, 6.22, 18.206], [10.669, 8.032, 19.459], [4.02, 4.035, 17.92], [5.168, 0.831, 19.45], [6.374, 2.544, 19.245], [10.56, 4.459, 19.451], [10.306, 0.904, 21.55], [3.922, 2.671, 19.978], [10.31, 7.898, 21.554], [5.063, 7.889, 21.564], [10.263, 9.653, 23.508], [6.309, 4.399, 23.149], [8.896, 6.153, 22.042], [1.443, 7.802, 17.517], [7.781, 7.901, 21.757], [7.458, 2.65, 23.569], [7.455, 9.65, 23.566], [1.5, 4.463, 17.918], [5.314, 4.407, 19.494], [6.484, 9.71, 19.663], [2.532, 0.889, 21.746], [10.264, 6.147, 23.515], [8.82, 0.932, 17.955], [8.894, 2.654, 22.038], [3.649, 9.64, 22.044], [6.517, 4.69, 17.681], [6.683, 1.887, 14.479], [9.121, 4.407, 17.991], [10.307, 4.401, 21.553], [2.536, 7.888, 21.752], [7.78, 4.406, 21.758], [2.532, 4.389, 21.747], [1.216, 6.275, 19.615], [10.266, 2.649, 23.51], [6.311, 7.896, 23.151], [3.648, 2.641, 22.039], [9.35, 2.938, 10.716], [3.841, 5.873, 16.276], [1.161, 9.825, 19.162], [9.387, 5.602, 13.742], [10.003, 7.812, 15.979], [8.718, 4.55, 15.22], [5.141, 2.627, 13.148], [1.233, 1.895, 11.262], [4.657, 4.922, 14.211], [3.08, 2.562, 13.382], [8.71, 6.287, 16.228], [3.424, 7.406, 14.078], [10.085, 9.95, 12.654], [8.233, 1.02, 13.749], [7.005, 8.747, 14.695], [7.098, 3.961, 13.867], [9.165, 9.623, 19.874], [5.137, 4.087, 16.345], [10.328, 0.945, 19.461]]}, "run_times": ["melt and quench of 2 cells with the learned potential PET-MAD, 64 runs (163 atoms): 2,967 to 6,470 s each on 4 vCPUs (AMD EPYC, Intel Xeon).", "r²SCAN relaxation, 128 runs (163 atoms): 99 to 826 s each on 16 vCPUs (AMD EPYC, Intel Xeon).", "HSE06 single point, 4 runs (163 atoms): 669 to 952 s each on 16 vCPUs (Intel Xeon)."]}